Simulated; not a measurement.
{"formula": "La3Ni8Zn", "space_group": "R3m", "property": "electric field gradients and quadrupole couplings", "method": {"name": "r²SCAN", "program": "our DFT code", "known_error": "In our tests on 74 crystals, 83 quadrupole couplings of various elements lay typically 10% from the measured ones, and within 25% four times in five, though small ones can be far off."}, "notes": ["The gradients are for atoms at rest. Vzz is the tensor's principal value of largest size. A coupling is the size of eQVzz/h, for the isotope's tabulated quadrupole moment Q (Stone, IAEA, INDC(NDS)-0833, 2021). A site's number counts its element's sites in the structure's order.", "The gradient at Ni1, Ni2, Ni3 and Ni4 is less sure than the known error says. In our repeats of gradients over 0.3 × 10²¹ V/m² that passed our other checks, our DFT code's and VASP's sizes differed by over a quarter at 17 of 48 sites of Ni and 12 of 44 of Ir, against 4% of all others."], "caution": "Some of these results are doubtful; see the notes after them.", "values": {"sites": {"La1": {"Vzz_1e21_V_per_m2": 15.0, "asymmetry": 0.0, "Vzz_axis": "along c", "isotope": "139La", "quadrupole_coupling_size_MHz": 74.6, "highest_NQR_line_MHz": 16.0}, "La2": {"Vzz_1e21_V_per_m2": 0.64, "asymmetry": 0.0, "Vzz_axis": "along c (towards a neighbouring La)", "isotope": "139La", "quadrupole_coupling_size_MHz": 3.21, "highest_NQR_line_MHz": 0.688}, "La3": {"Vzz_1e21_V_per_m2": -10.1, "asymmetry": 0.0, "Vzz_axis": "along c (towards a neighbouring Zn)", "isotope": "139La", "quadrupole_coupling_size_MHz": 50.3, "highest_NQR_line_MHz": 10.8}, "Ni1": {"Vzz_1e21_V_per_m2": -2.61, "asymmetry": 0.0, "isotope": "61Ni", "quadrupole_coupling_size_MHz": 10.2, "highest_NQR_line_MHz": 5.11}, "Ni2": {"Vzz_1e21_V_per_m2": -5.38, "asymmetry": 0.0, "isotope": "61Ni", "quadrupole_coupling_size_MHz": 21.1, "highest_NQR_line_MHz": 10.5}, "Ni3": {"Vzz_1e21_V_per_m2": 4.59, "asymmetry": 0.78, "isotope": "61Ni", "quadrupole_coupling_size_MHz": 18.0, "highest_NQR_line_MHz": 9.86}, "Ni4": {"Vzz_1e21_V_per_m2": -4.6, "asymmetry": 0.42, "isotope": "61Ni", "quadrupole_coupling_size_MHz": 18.0, "highest_NQR_line_MHz": 9.26}, "Zn": {"Vzz_1e21_V_per_m2": -2.09, "asymmetry": 0.0, "isotope": "67Zn", "quadrupole_coupling_size_MHz": 6.15, "highest_NQR_line_MHz": 1.85}}}, "structure": {"cell": {"a": 5.039, "c": 24.964}, "sites": [["La", "3a", 0, 0, 0], ["La", "3a", 0, 0, 0.1282], ["La", "3a", 0, 0, 0.5158], ["Ni", "3a", 0, 0, 0.3171], ["Ni", "3a", 0, 0, 0.8186], ["Ni", "9b", 0.1689, 0.8311, 0.3987], ["Ni", "9b", 0.1679, 0.8321, 0.904], ["Zn", "3a", 0, 0, 0.6385]], "relaxed_in": "r²SCAN", "starting_structure": "a calculated one from the Alexandria database"}, "ground_state": {"method": "r²SCAN", "program": "our DFT code", "energy_above_hull_meV_per_atom": 37, "magnetic_order": "none"}, "notes_on_the_results": {"notes": ["At Ni1, Ni2, Ni3, Ni4 and Zn, a coarser mesh of k-points may change the gradient by up to a quarter, or by 0.04 × 10²¹ V/m² where it is small."]}, "run_times": {"this_property": ["Our DFT code, r²SCAN single point with electric field gradients (12 atoms, 1,323 k-points): 38 s on 16 vCPUs (AMD EPYC).", "Our DFT code, r²SCAN single point with electric field gradients (12 atoms, 500 k-points): 70 s on 4 vCPUs (AMD EPYC).", "Together these used 15 vCPU-minutes."]}}